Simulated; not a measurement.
{"formula": "SrCaAgZn", "space_group": "Amm2", "property": "optical response and colour of a metal", "method": {"name": "r²SCAN", "program": "dft", "known_error": "In our tests on 21 metals, its reflectance near 633 nm missed the measured one by 4 percentage points in the median, but by 19 to 28 in copper, TiN and AuAl₂, and in an earlier test by 38 in VN."}, "notes": ["The spectrum is that of independent particles, without local fields or spin–orbit coupling. The free electrons' damping isn't calculated, but taken as 0.1 eV. The transitions between bands are smeared by 0.1 eV, and their lifetimes, which would smooth peaks and dips, are left out.", "A reflectance is a flat surface's at normal incidence, and the colour is that of its mirror reflection in daylight. They and ε are means over polarisations. The film is free-standing and has that mean ε, and the sunlight is AM1.5G. The sphere is far smaller than the wavelength, and a value for a range is a mean over photon energy. The dip is the lowest clear local minimum from 390 to 750 nm, and its place is only rough.", "r²SCAN puts the filled d bands of Ag too high, so any transitions from them begin too low, in a true metal by some tenths of an eV.", "The lowest plasmon is taken as the first energy at which ε₁ rises through zero with an ε₂ under 2, or under 5 if that zero is sharp. The strongest peak of energy loss can lie far higher. Over 8 eV ε₁ often grazes zero, so the plasmon can be many eV wide, and another zero could have counted. Its energy hasn't been tested against measurement."], "structure": {"cell": {"a": 4.555, "b": 4.364, "c": 11.721}, "sites": [["Sr", "2a", 0, 0, 0], ["Ca", "2b", 0.5, 0, 0.2854], ["Ag", "2b", 0.5, 0, 0.5893], ["Zn", "2a", 0, 0, 0.7139]], "relaxed_in": "r²SCAN", "starting_structure": "a calculated one from the Alexandria database"}, "values": {"unscreened_plasma_energy_of_free_electrons_eV": 4.25, "least_unscreened_plasma_energy_over_polarisations_eV": 3.43, "polarisation_of_plasmon_and_onset": "along a", "lowest_plasmon_eV": 9.24, "interband_onset_eV": null, "reflectance_percent": {"450 nm": 61, "550 nm": 71, "633 nm": 67, "650 nm": 68}, "permittivity_at_633_nm": {"ε1": -9.4, "ε2": 9.0}, "dip_in_reflectance": {"wavelength_nm": 480, "reflectance_percent": 60}, "interband_ε2": {"0.5 eV": 79, "0.75 eV": 45, "1 eV": 24, "1.25 eV": 19, "1.5 eV": 15, "2 eV": 8.9, "3 eV": 3.8, "5 eV": 2.2}, "plasmonic_quality_−ε1/ε2_at_633_nm": 1.0, "colour_CIELAB": {"L*": 86, "a*": -1, "b*": 7, "C*": 7}, "sunlight_absorbed_by_an_opaque_piece_percent": 28, "daylight_through_a_10_nm_film_percent": 47, "width_of_hyperbolic_range_eV": 0.0, "absorption_of_a_small_sphere_in_water_um2_per_um3": {"400 to 700 nm": 41, "700 to 1350 nm": 5.2}, "mean_interband_ε2_from_800_to_2500_nm": 33}, "ground_state": {"method": "r²SCAN", "program": "dft", "energy_above_hull_meV_per_atom": 24, "magnetic_order": "none"}, "notes_on_the_results": {"notes": ["The free electrons' plasma energy is 4.25 eV (5.0 along a, 4.1 along b and 3.4 along c). The plasmon is given for light polarised along a, where the crystal conducts best. That polarisation's ε₁ first rises through zero at 4.88 eV, but with an ε₂ of 2.3 that is too damped to count as a plasmon. With such a loss a zero counts only if its width is under a fifth of its energy, and this one's width is 1.38 eV. The lowest zero that is sharp, or has little loss, is the plasmon at 9.24 eV. By axis, the lowest plasmons are: none under 8 eV (a zero at 4.88 eV is too damped) along a, none under 8 eV (a zero at 3.96 eV is too damped) along b and 4.80 eV along c.", "Up to 8 eV, the mean ε₂ of the transitions between bands has a local peak of 3.2 at 5.7 eV. For light polarised along a, the ε₂ of the transitions between bands is already over 1 at 0.3 eV, the lowest energy that is looked at, so no onset is given. A clear window, in which it stays under 1 just above the plasmon, is looked for only where the plasmon lies under 5 eV.", "At 633 nm, by axis, ε is −13 + 7.6i along a, −6.3 + 8.6i along b and −8.6 + 11i along c. Depending on the polarisation, it reflects 78% along a, 60% along b and 64% along c, a contrast of 18 points.", "Between 0.5 and 5 eV, a small sphere of it in water absorbs with its most prominent peak at 3.32 eV, where its cross-section for each volume is 158 μm² per μm³ and ε is −3.0 + 1.6i for the polarisation that absorbs most. The sphere's plasmon needs ε₁ near −3.5 and a small ε₂.", "From 3.96 eV to 4.87 eV, ε₁ is negative for one polarisation and positive for another, and that is the widest of several such stretches. But to count as hyperbolic it has to be larger in size than ε₂ in both, and no such range is 0.05 eV wide. Within that stretch it comes nearest at 4.28 eV, where ε is −0.76 + 2.7i along a, 0.62 + 2.7i along b and −1.1 + 1.8i along c."]}, "run_times": {"this_property": ["r²SCAN single point with independent-particle optics (4 atoms, 480 k-points, 120-point k-mesh for the optics, 70 bands, k·p interpolation between the k-points): 43 s on 4 vCPUs (AMD EPYC)."]}}